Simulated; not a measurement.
{"material": "amorphous Ta₅₁Si₂₆Ti₂₃ oxide", "family": "optical oxide films and glasses", "design": {"base": "Ta", "second": "Si", "second_percent": 26, "third": "Ti", "third_percent": 23, "fourth": null, "fourth_percent": 0}, "nominal_atomic_percent": {"O": 69.28, "Si": 7.99, "Ta": 15.67, "Ti": 7.07}, "method": "One cell of this glass, which learned potentials quenched from the melt and DFT then relaxed. One cell's values scatter about the glass's. Springs kept the hot anions from pairing. So fast a quench leaves more disorder than a real glass has, and the composition may really crystallise or unmix. VASP then calculated the cells in r²SCAN+rVV10 at one k-point, without spin. A cell counts as relaxed if no force is over 0.15 eV/Å. A learned potential proposes how the ions follow a strain or a field, and directions in which it slides are pinned. That can leave one cell's modulus a fifth too high. The moduli are Voigt's averages, an upper bound. Neighbours are counted within 1.32 times the cation's usual distance to its three nearest anions, and their means are over the cations. The mean bond length averages each kind of bond's median. The formation energy is from the elements' crystals and molecules, whose runs had their own cutoff and k-meshes, with no correction. The electrons' responses are plain r²SCAN's. The spectrum is of independent electrons on a finer mesh, with the empty bands raised by HSE06's shift. Tauc's line is fitted where α is 30,000 to 200,000 per cm, and no gap is given where it ends well below the cells' lowest transitions. The index is at 633 nm, from ε∞ in a finite field, with that spectrum's dispersion.", "check_against_measurements": {"summary": "Against measurements on dense films and bulk glasses of oxides and oxynitrides, this method's mean error, and its root-mean-square error in a change, were: density 1% low and 5% (45 cases); Young's modulus 18% low and 21% (29 cases); index 1% high and 3% (34 cases); dielectric constant κ 3% low and 37% (76 cases); Tauc gap 13% low and 23% (31 cases, and 1 with no value). Over amorphous materials of all sorts, they were 1% high and 2% for 50 bond lengths, and 1% high and 13% for 53 coordination numbers. No formation energy or thermal conductivity was compared.", "properties": {"density": {"bar": "met", "least_change_taken_as_resolved": "12%"}, "Young's modulus": {"bar": "missed, with an error in a change of 21% (23% among films), against a bar of 11% and 64% for predicting no change", "least_change_taken_as_resolved": "26%"}, "refractive index": {"bar": "missed, with an error in a change of 4.1% among films, against a bar of 3.5% and 19% for predicting no change", "least_change_taken_as_resolved": "7%"}, "dielectric constant κ": {"bar": "missed, with an error in a change of 37% (45% among films), against a bar of 15% and 90% for predicting no change", "least_change_taken_as_resolved": "57%"}, "Tauc gap": {"bar": "missed, with an error in a change of 23%, against a bar of 9% and 39% for predicting no change", "least_change_taken_as_resolved": "26%"}, "mean bond length": {"bar": "missed, with an error in a change of 2.7% among films, against a bar of 2% and 22% for predicting no change", "least_change_taken_as_resolved": "4%"}, "mean coordination number": {"bar": "missed, with an error in a change of 13% (15% among films), against a bar of 10% and 69% for predicting no change", "least_change_taken_as_resolved": "17%"}}}, "atoms_in_the_cell": {"O": 70, "Si": 8, "Ta": 16, "Ti": 7}, "density_g_per_cm3": 5.648, "youngs_modulus_gpa": 71.269, "mean_coordination": 5.0, "mean_bond_length_angstrom": 1.861, "formation_energy_ev_per_atom": -3.044, "bulk_modulus_gpa": 52.309, "shear_modulus_gpa": 27.994, "failures": [], "structure_from_the_learned_potential": {"cubic_cell_side_angstrom": 11.239, "positions_angstrom": {"O": [[6.237, 1.807, 0.588], [11.089, 1.083, 7.185], [5.012, 8.697, 3.066], [5.91, 0.008, 8.294], [9.607, 6.038, 7.789], [2.29, 5.201, 0.323], [8.971, 7.598, 4.895], [6.56, 0.635, 3.853], [1.991, 9.547, 7.762], [1.969, 1.383, 9.035], [10.762, 3.738, 7.217], [5.867, 10.478, 0.223], [2.671, 9.973, 2.149], [8.367, 11.001, 7.3], [1.203, 10.616, 5.27], [7.591, 5.312, 1.401], [2.177, 3.51, 7.505], [10.251, 0.862, 2.424], [3.314, 8.347, 5.586], [4.561, 0.484, 2.13], [5.982, 1.665, 6.08], [8.523, 3.143, 0.162], [7.651, 9.672, 3.17], [0.037, 2.987, 4.019], [5.536, 7.185, 6.372], [4.617, 8.03, 0.298], [6.286, 9.796, 5.853], [3.456, 5.334, 9.34], [2.723, 4.235, 2.946], [7.43, 7.639, 0.218], [9.065, 0.697, 9.964], [10.634, 9.093, 3.211], [7.906, 9.574, 9.641], [0.301, 7.52, 8.049], [8.574, 2.654, 5.739], [9.369, 11.194, 4.69], [2.466, 9.788, 10.45], [3.959, 10.746, 4.366], [9.371, 7.08, 2.02], [10.926, 2.719, 9.706], [1.108, 0.992, 0.767], [0.146, 7.353, 5.251], [10.326, 9.41, 6.882], [5.844, 4.267, 10.85], [3.5, 0.468, 6.849], [3.589, 3.561, 5.31], [5.029, 3.011, 8.353], [3.312, 5.82, 6.632], [2.483, 6.989, 2.225], [0.122, 5.602, 3.201], [5.688, 8.712, 8.903], [0.67, 5.285, 9.505], [1.972, 7.402, 10.128], [3.856, 0.919, 10.937], [7.845, 7.98, 7.345], [7.694, 2.811, 2.856], [6.085, 3.865, 4.667], [0.203, 10.62, 9.82], [4.366, 6.235, 4.272], [1.263, 4.832, 5.417], [9.398, 6.034, 10.768], [6.287, 6.002, 8.587], [9.28, 10.145, 0.944], [9.838, 5.0, 5.149], [10.489, 8.372, 10.067], [0.563, 3.547, 1.506], [5.268, 3.948, 2.202], [2.168, 1.203, 3.168], [7.507, 5.42, 6.47], [8.368, 3.403, 8.448]], "Si": [[4.081, 6.952, 5.746], [8.483, 6.51, 0.799], [3.253, 0.037, 2.982], [6.832, 6.707, 7.191], [5.16, 0.656, 0.622], [2.563, 4.416, 6.243], [2.096, 5.791, 10.097], [11.234, 4.543, 4.484]], "Ta": [[8.972, 4.226, 6.798], [6.189, 8.805, 10.643], [9.411, 10.417, 2.941], [6.015, 10.111, 4.096], [0.535, 1.959, 2.447], [6.951, 3.519, 1.246], [10.081, 7.589, 6.516], [0.646, 2.5, 8.101], [2.067, 0.376, 10.569], [2.695, 10.157, 6.071], [4.452, 4.427, 3.813], [9.556, 10.174, 10.387], [3.626, 8.349, 1.865], [1.112, 8.89, 9.267], [5.177, 4.624, 9.234], [7.103, 2.314, 4.636]], "Ti": [[6.997, 9.871, 7.754], [9.127, 2.517, 9.878], [1.583, 5.114, 1.964], [10.507, 6.453, 9.362], [10.237, 7.294, 3.652], [9.936, 11.103, 6.409], [4.983, 1.322, 7.47]]}}, "structure_relaxed_by_dft": {"cubic_cell_side_angstrom": 11.038, "positions_angstrom": {"O": [[6.292, 1.611, 0.722], [10.988, 1.055, 7.33], [4.684, 8.832, 2.699], [5.798, 0.346, 7.714], [9.449, 5.923, 7.792], [2.437, 4.781, 0.364], [8.807, 7.626, 4.878], [7.17, 0.554, 3.334], [2.12, 9.352, 7.845], [1.918, 1.296, 9.23], [10.501, 3.554, 7.227], [5.633, 10.117, 0.314], [2.501, 10.168, 1.807], [8.287, 10.811, 7.004], [0.853, 10.327, 5.481], [7.312, 5.307, 1.119], [2.287, 3.266, 7.428], [9.819, 1.074, 2.372], [3.099, 8.11, 5.578], [4.631, 0.487, 2.411], [5.561, 1.15, 5.069], [8.462, 3.002, 0.303], [7.335, 9.27, 3.088], [10.98, 3.059, 4.081], [5.436, 7.181, 6.295], [4.648, 7.601, 0.102], [6.083, 9.65, 5.558], [3.613, 5.178, 9.163], [2.569, 4.307, 2.996], [7.562, 7.581, 10.986], [9.043, 0.631, 9.654], [10.303, 9.122, 3.046], [7.664, 9.552, 9.333], [0.498, 7.191, 7.905], [8.299, 2.57, 5.754], [9.391, 10.98, 4.674], [2.519, 9.242, 10.601], [3.534, 10.46, 4.324], [9.194, 6.914, 2.007], [10.677, 2.71, 9.797], [0.922, 1.111, 0.809], [0.168, 7.428, 5.201], [10.198, 9.203, 7.199], [5.799, 3.831, 10.44], [3.25, 0.507, 6.706], [3.484, 3.303, 5.176], [5.13, 3.11, 7.612], [3.457, 5.563, 6.546], [2.32, 7.071, 1.907], [0.173, 5.673, 3.273], [5.462, 8.806, 8.574], [0.923, 4.736, 9.157], [1.633, 6.887, 10.124], [3.763, 0.864, 0.008], [7.772, 7.945, 7.195], [7.68, 3.089, 2.829], [5.957, 3.72, 4.672], [0.329, 10.254, 9.893], [4.346, 6.142, 4.164], [1.261, 4.806, 5.516], [9.494, 5.75, 10.66], [6.259, 6.138, 8.599], [8.965, 10.034, 0.896], [9.669, 5.071, 5.259], [10.262, 8.1, 9.807], [0.351, 3.701, 1.527], [5.114, 3.755, 2.145], [2.042, 1.369, 3.154], [7.299, 5.352, 6.44], [8.023, 3.472, 8.461]], "Si": [[4.028, 6.81, 5.648], [8.423, 6.408, 0.7], [3.059, 0.149, 2.956], [6.728, 6.712, 7.11], [5.128, 0.559, 0.791], [2.584, 4.225, 6.188], [2.211, 5.36, 9.942], [0.005, 4.618, 4.534]], "Ta": [[8.761, 4.137, 6.793], [6.08, 8.588, 10.279], [8.941, 10.421, 2.899], [5.812, 10.15, 3.821], [0.344, 2.103, 2.446], [6.812, 3.482, 1.144], [9.889, 7.475, 6.503], [0.718, 2.51, 8.249], [1.99, 0.191, 10.714], [2.51, 9.92, 6.023], [4.368, 4.308, 3.76], [9.338, 9.893, 10.166], [3.427, 8.404, 1.339], [1.13, 8.555, 9.206], [5.32, 4.492, 8.845], [7.087, 2.242, 4.382]], "Ti": [[6.854, 9.853, 7.395], [8.926, 2.438, 9.755], [1.532, 5.166, 1.912], [10.578, 6.109, 9.241], [10.062, 7.39, 3.598], [10.063, 10.846, 6.343], [4.8, 1.434, 6.764]]}}, "run_times": ["melt and quench on the learned potential PET-MAD-S 1.6 (with VASP's single points, to correct its pressure), 6 runs (101 to 104 atoms): 7,341 to 7,981 s each on 4 vCPUs (AMD EPYC).", "r²SCAN+rVV10 relaxation in VASP, 6 runs (101 to 104 atoms): 567 to 2,599 s each on 16 vCPUs (AMD EPYC).", "r²SCAN response to a field in VASP, 4 runs (101 atoms): 1,451 to 2,276 s each on 16 vCPUs (AMD EPYC, Intel Xeon).", "r²SCAN+rVV10 force constants in VASP, 4 runs (101 atoms): 506 to 983 s each on 16 vCPUs (AMD EPYC, Intel Xeon).", "r²SCAN+rVV10 elastic constants in VASP, 6 runs (101 to 104 atoms): 1,017 to 1,828 s each on 16 vCPUs (AMD EPYC).", "HSE06 levels in VASP, 4 runs (101 atoms): 186 to 368 s each on 16 vCPUs (AMD EPYC, Intel Xeon).", "r²SCAN optical spectrum in VASP, 4 runs (101 atoms): 555 to 1,052 s each on 16 vCPUs (AMD EPYC).", "r²SCAN response to a field in VASP (again, by damped steps, as the Born charges had missed their sum rule) (101 atoms): 2,958 s on 16 vCPUs (AMD EPYC)."]}